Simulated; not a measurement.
{"formula": "Y2Pt2Ag", "space_group": "P4/mbm", "property": "orbital make-up of the electronic states", "method": {"name": "r²SCAN, with Löwdin's projections of the states", "program": "our DFT code", "known_error": "In our tests on 61 crystals, our DFT code and VASP agreed within 0.05 eV on a centre and 1 point on a share nine times in ten, but another choice of orbitals often changes a share by 10 to 60% of itself, and typically moves a centre by 0.1 eV, or by 0.3 for an early metal's d and 0.7 for a metal's p."}, "notes": ["Our DFT code projects the states on free atoms' orbitals, made orthogonal by Löwdin's method, and our own script averages over energy, so counts and shares are approximate.", "A shell's centre is the mean energy of the middle 80% of its filled states, over all its element's atoms, and its marks are the means around their 10% and 90% points. Its count includes its share of the bonds, so a formally empty shell has one too.", "Energies are from the Fermi level, and states are counted down to −12 eV, or −17 for Y 4d. A shell may have gaps between its marks, so its centre is a mean and needn't be a level. Weight in a distant band can pull a mark far out, and the centre too.", "Densities of states are of both spins, and are converged to about 5%, except beside narrow peaks and in dips. Those at the Fermi level are averaged over about 0.1 eV, so beside a steep edge they take in its tail.", "The rest of the states lies in shells that aren't named, such as most elements' outer s, or in no orbital, as between the atoms. Most metals' empty p shells aren't projected on, so their neighbours' counts and shares take in part of that weight.", "The d shell of Y is wide enough to take in part of the neighbours' states, so its weight in the filled states and at the Fermi level can be too high.", "These states are calculated without spin–orbit coupling, which would split Pt 5d."], "structure": {"cell": {"a": 7.654, "c": 3.669}, "sites": [["Y", "4g", 0.1672, 0.6672, 0], ["Pt", "4h", 0.3671, 0.8671, 0.5], ["Ag", "2b", 0, 0, 0.5]], "relaxed_in": "r²SCAN", "starting_structure": "a calculated one from the Alexandria database"}, "values": {"filled_shells": {"Y 4d": {"electrons_per_atom": 2.0, "centre_eV": -3.03, "lower_mark_eV": -5.2, "upper_mark_eV": -0.5}, "Pt 5d": {"electrons_per_atom": 9.1, "centre_eV": -3.44, "lower_mark_eV": -4.8, "upper_mark_eV": -2.2}, "Ag 4d": {"electrons_per_atom": 9.8, "centre_eV": -4.8, "lower_mark_eV": -5.3, "upper_mark_eV": -3.4}}, "states_at_the_fermi_level_per_eV_per_atom": 0.52, "mean_states_per_eV_per_atom_in_ranges_from_the_fermi_level": {"−1.5 to 0 eV": 0.37, "−0.3 to 0 eV": 0.36, "0 to 0.3 eV": 0.63, "0 to 1.5 eV": 0.63}, "shares_at_the_fermi_level_percent": {"Y 4d": 56, "Pt 5d": 11, "Ag 4d": 1, "the rest": 32}, "states_at_the_fermi_level_per_eV_per_atom_of_its_element": {"Y 4d": 0.73, "Pt 5d": 0.14, "Ag 4d": 0.033}}, "ground_state": {"method": "r²SCAN", "program": "our DFT code", "energy_above_hull_meV_per_atom": 37, "magnetic_order": "none"}, "notes_on_the_results": {"notes": ["Within 1.5 eV of the Fermi level the density of states, per eV and atom and averaged over about 0.1 eV, is highest (0.80) at +0.60 eV. It stays above half of that from −0.08 to +1.33 eV. Within 1.5 eV of the Fermi level it is lowest (0.31) at −0.40 eV."]}, "run_times": {"this_property": ["Our DFT code, r²SCAN single point with density of states (10 atoms, 250 k-points, 1,458-point k-mesh for the density of states): 22 s on 16 vCPUs (AMD EPYC)."]}}